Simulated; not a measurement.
{"conductor": "Ru (hcp)", "space_group": "P6_3/mmc (194)", "shape": "a free-standing (10-10) film with both faces ending in Ru that, as cut, lies 0.78 Å above the next layer", "atoms_in_the_bare_cut's_repeat": "Ru6", "cover_on_the_upper_face": "H", "nominal_thickness_nm_at_r²SCAN's_lattice": 0.7, "series": ["The (10-10) films of Ru (hcp) with both faces ending in Ru that, as cut, lies 0.78 Å above the next layer, with H on the upper face", "Covers on the 0.70 nm (10-10) film of Ru (hcp) with both faces ending in Ru that, as cut, lies 0.78 Å above the next layer"], "about": "The ballistic conductance counts the channels that are open along the current, with the atoms at rest. It's the most that this perfect periodic structure could pass, with ideal contacts, and isn't a resistivity: a real line conducts far less once it's longer than a mean free path, and roughness can scatter its surface's states most.", "method": "Plane-wave PAW DFT in VASP, in r²SCAN, PBEsol and RPBE, at 450 eV, with the datasets H and Ru_pv, about 13 Å of vacuum and no dipole correction. The structure is r²SCAN's, and in PBEsol and RPBE it's scaled evenly to that method's own bulk volume, without being relaxed again. The self-consistent run, which gives the work function, has a Gaussian smearing of 0.06 eV, and k-points that span 60 Å or more. In its fixed potential we took the bands and their slopes at 1627 k-points in r²SCAN, on a mesh that is 3 times as fine near the Fermi level. Our own script then continued each level linearly across its cell of that mesh, found the chemical potential at 300 K, and averaged the number of open channels over the electrons' energies. The bulk's values are calculated likewise, along the same direction. The nominal thickness is that of a layer that holds the conductor's atoms at the bulk's mean volume for an atom. The adsorption energy is over the bare film and half of a molecule of H2, at 0 K and with no zero-point energy, so a negative one binds. 1 fΩ m² is 10⁻¹⁵ Ω m², and one quantum is 77.5 µS.", "structure_found_by": "It's a flat cut through the crystal. It keeps r²SCAN's bulk lattice along its plane, in the shortest repeat. PBEsol relaxed all its atoms, both as cut and from a shaken start with no symmetry. The shaken one ended no lower, to within 4 meV, so r²SCAN then relaxed the other. Longer repeats and other packings weren't searched, so it needn't be the lowest form, and a real film might reconstruct or break up. One H atom in each repeat was then set on the upper face at 6 places in turn, and the whole film was shaken and relaxed in PBEsol. Those ended up to 0.10 eV apart, and r²SCAN relaxed the lowest, in any symmetry that it nearly had and that cost it no energy. It did the same for the next that was over 0.02 eV higher, and this is the lower of the two. Other coverages, other orders and starts beneath the face weren't tried. The cover has one atom in each repeat of the bare film, or 8.7 per nm². It's perfectly ordered, so it changes the bands but scatters nothing. Its atoms lie 2.7 Å apart, in rows that are 4.3 Å apart and run at 0° to [1-210] and 90° to [0001]. r²SCAN's relaxation has 0.1 eV of smearing, and k-points that span 40 Å or more. With those it also tried a start with parallel moments and one with mixed signs. The cell is 0.009 eV lower with moments, so it was relaxed again with them, and the other methods start from those. Each method's final run also started from larger moments, whose state is taken, with no further relaxation, if it's over 3 meV lower. Another magnetic order may be lower still. The bare film, with which it's compared, is magnetic.", "tests": "Our sums gave free electrons' exact conductance within 1% in one, two and three dimensions, but they can miscount at a node or a small gap, usually upwards, unless the mesh there is very fine. Several metals' bulk conductances are within about 1% of those that a second code, our DFT code, gave by another method, and CoSi's and CuAl2's within 3%. A finer mesh moved most tested bulks' by at most about 1%. In seven films, of Cu, Ru, Mo, NiAl, MoP, CoSi and NbAs, a cutoff of 600 eV, 5 Å more vacuum, denser k-points or a finer mesh for the bands moved r²SCAN's conductance by at most 1.1%, its excess energy by 0.4% and its work function by 0.03 eV (0.7%). ", "lab_check": "The conductance hasn't been checked against measurements. The work functions missed our check, on 24 clean faces of ten elements, in films of 1.5 nm or more, against Derry, Kern and Worth's recommended values (as arXiv:1902.07811 quotes them). On average r²SCAN's were 0.28 eV (5.9%) off, PBEsol's 0.20 eV (4.2%) and RPBE's 0.41 eV (8.7%), mostly too low, where our mark was 5%. Their changes between faces were 38 to 43% off, against a mark of 35%, though about 89% had the right sign.", "doubts": ["Some of these results are doubtful; see the notes after them."], "results": {"r²SCAN": {"ballistic_conductance_along": {"[1-210]": {"in_quanta_of_2e2_over_h_per_nm_of_width": 13.3, "per_area_of_the_cross_section_per_fOhm_m2": 1.47, "the_bulk's_per_fOhm_m2": 1.46, "over_the_bulk's": 1.01, "over_the_bare_film's": 0.913, "quanta_with_the_chemical_potential_shifted_by_eV": {"-0.2": 13.7, "-0.1": 13.6, "+0.1": 14.0, "+0.2": 14.3}, "percent_in_the_up_spin": 47, "conductivity_over_the_bulk's_if_all_states_had_one_lifetime": 0.752}, "[0001]": {"in_quanta_of_2e2_over_h_per_nm_of_width": 8.88, "per_area_of_the_cross_section_per_fOhm_m2": 0.978, "the_bulk's_per_fOhm_m2": 1.68, "over_the_bulk's": 0.582, "over_the_bare_film's": 0.867, "quanta_with_the_chemical_potential_shifted_by_eV": {"-0.2": 10.5, "-0.1": 9.67, "+0.1": 9.08, "+0.2": 9.95}, "percent_in_the_up_spin": 55, "conductivity_over_the_bulk's_if_all_states_had_one_lifetime": 0.334}}, "density_of_states_at_the_chemical_potential_per_eV_and_atom_of_the_conductor": 0.969, "the_bulk's_density_of_states": 0.771, "mean_of_the_two_faces'_work_functions_eV": 5.13, "adsorption_energy_eV_per_atom": -0.67, "moments_in_the_atoms'_spheres_muB": {"least": -0.02, "most": 0.34, "sum": 0.55}}, "PBEsol": {"lengths_scaled_by": 0.9942, "ballistic_conductance_along": {"[1-210]": {"in_quanta_of_2e2_over_h_per_nm_of_width": 14.2, "per_area_of_the_cross_section_per_fOhm_m2": 1.58, "the_bulk's_per_fOhm_m2": 1.47, "over_the_bulk's": 1.07, "over_the_bare_film's": 0.846, "quanta_with_the_chemical_potential_shifted_by_eV": {"-0.2": 14.5, "-0.1": 14.8, "+0.1": 12.9, "+0.2": 13.2}, "conductivity_over_the_bulk's_if_all_states_had_one_lifetime": 0.742}, "[0001]": {"in_quanta_of_2e2_over_h_per_nm_of_width": 9.87, "per_area_of_the_cross_section_per_fOhm_m2": 1.09, "the_bulk's_per_fOhm_m2": 1.69, "over_the_bulk's": 0.646, "over_the_bare_film's": 0.768, "quanta_with_the_chemical_potential_shifted_by_eV": {"-0.2": 10.7, "-0.1": 10.1, "+0.1": 9.59, "+0.2": 10.7}, "conductivity_over_the_bulk's_if_all_states_had_one_lifetime": 0.336}}, "density_of_states_at_the_chemical_potential_per_eV_and_atom_of_the_conductor": 1.25, "the_bulk's_density_of_states": 0.777, "mean_of_the_two_faces'_work_functions_eV": 5.21, "adsorption_energy_eV_per_atom": -0.8, "moments_in_the_atoms'_spheres_muB": "none"}, "RPBE": {"lengths_scaled_by": 1.0099, "ballistic_conductance_along": {"[1-210]": {"in_quanta_of_2e2_over_h_per_nm_of_width": 13.7, "per_area_of_the_cross_section_per_fOhm_m2": 1.49, "the_bulk's_per_fOhm_m2": 1.43, "over_the_bulk's": 1.04, "over_the_bare_film's": 0.861, "quanta_with_the_chemical_potential_shifted_by_eV": {"-0.2": 14.0, "-0.1": 14.4, "+0.1": 12.6, "+0.2": 13.0}, "percent_in_the_up_spin": 48, "conductivity_over_the_bulk's_if_all_states_had_one_lifetime": 0.725}, "[0001]": {"in_quanta_of_2e2_over_h_per_nm_of_width": 9.13, "per_area_of_the_cross_section_per_fOhm_m2": 0.995, "the_bulk's_per_fOhm_m2": 1.65, "over_the_bulk's": 0.603, "over_the_bare_film's": 0.756, "quanta_with_the_chemical_potential_shifted_by_eV": {"-0.2": 10.6, "-0.1": 10.0, "+0.1": 9.28, "+0.2": 10.9}, "percent_in_the_up_spin": 49, "conductivity_over_the_bulk's_if_all_states_had_one_lifetime": 0.321}}, "density_of_states_at_the_chemical_potential_per_eV_and_atom_of_the_conductor": 1.26, "the_bulk's_density_of_states": 0.845, "mean_of_the_two_faces'_work_functions_eV": 4.98, "adsorption_energy_eV_per_atom": -0.48, "moments_in_the_atoms'_spheres_muB": {"least": -0.02, "most": 0.14, "sum": 0.13}}}, "agreement_on_the_conductance_per_area": {"[1-210]": {"range_across_methods_as_percent_of_their_mean": 7, "it_is": "within 3% of the bulk's in at least one method"}, "[0001]": {"range_across_methods_as_percent_of_their_mean": 11, "it_is": "below the bulk's in every method"}}, "inside_the_film": {"about": "In r²SCAN. The shares of the conductance along [1-210] weigh each state by its projections on the atoms' spheres, which favour d orbitals.", "layers": 6, "spacings_of_the_top_layers_in_the_bulk_and_here_A": [[0.782, 0.731], [1.564, 1.598], [0.782, 0.712]], "the_cover": {"atoms_per_nm2": 8.7, "height_over_the_conductor's_highest_atom_A": 1.18, "bonds_within_1.25_times_its_shortest_A": {"Ru": [1.8, 1.8]}, "percent_of_the_conductance": 0.3}, "percent_of_the_conductance_by_layer_from_the_top": [["Ru", 20.9], ["Ru", 17.1], ["Ru", 13.6], ["Ru", 13.3], ["Ru", 15.6], ["Ru", 19.1]]}, "structure_in_r²SCAN": {"repeat_A": [[2.7086, 0.0, 0.0], [0.0, 4.2646, 0.0]], "currents'_directions": {"[1-210]": [1.0, 0.0, 0.0], "[0001]": [0.0, 1.0, 0.0]}, "atoms_A": [["Ru", 1.489, 5.237, 7.634], ["Ru", 0.134, 3.104, 8.284], ["Ru", 0.134, 5.237, 9.875], ["Ru", 1.489, 3.105, 10.587], ["Ru", 1.489, 5.237, 12.185], ["Ru", 0.134, 3.105, 12.916], ["H", 1.489, 3.1, 14.094]], "their_moments_muB": [0.34, 0.01, 0.03, -0.01, -0.01, 0.2, 0.0]}, "notes_on_the_results": {"doubts": ["It has moments in r²SCAN, unlike the bulk in these runs. r²SCAN tends to overestimate a metal's moments, so they may be too large or spurious.", "The methods differ by over half on the largest moment, which is part of their spread."]}, "run_times": ["r²SCAN relaxation of a bulk crystal, in VASP, 2 runs (2 atoms): 24 to 67 s each on 16 vCPUs (AMD EPYC).", "r²SCAN bands of a bulk crystal, in VASP (2 atoms): 178 s on 16 vCPUs (AMD EPYC).", "PBEsol relaxation of a bulk crystal, in VASP, 2 runs (2 atoms): 9 to 29 s each on 16 vCPUs (AMD EPYC).", "PBEsol bands of a bulk crystal, in VASP (2 atoms): 74 s on 16 vCPUs (AMD EPYC).", "RPBE relaxation of a bulk crystal, in VASP, 2 runs (2 atoms): 18 to 44 s each on 16 vCPUs (AMD EPYC, Intel Xeon).", "RPBE bands of a bulk crystal, in VASP (2 atoms): 67 s on 16 vCPUs (AMD EPYC).", "PBEsol relaxation of a film, in VASP, 10 runs (6 to 7 atoms): 34 to 944 s each on 16 vCPUs (AMD EPYC).", "r²SCAN relaxation of a film, in VASP, 6 runs (6 to 7 atoms): 206 to 1,382 s each on 16 vCPUs (AMD EPYC, Intel Xeon).", "r²SCAN single point of a film, in VASP, 9 runs (6 to 7 atoms): 237 to 1,135 s each on 16 vCPUs (AMD EPYC, Intel Xeon).", "r²SCAN bands of a film, in VASP, 2 runs (6 to 7 atoms): 5,639 to 9,058 s each on 16 vCPUs (AMD EPYC, Intel Xeon).", "r²SCAN single point of a bulk crystal, in VASP (2 atoms): 294 s on 16 vCPUs (AMD EPYC).", "PBEsol bands of a film, in VASP, 2 runs (6 to 7 atoms): 3,399 to 5,578 s each on 16 vCPUs (AMD EPYC).", "PBEsol single point of a film, in VASP, 3 runs (6 to 7 atoms): 222 to 352 s each on 16 vCPUs (AMD EPYC).", "PBEsol single point of a bulk crystal, in VASP (2 atoms): 55 s on 16 vCPUs (AMD EPYC).", "RPBE bands of a film, in VASP, 2 runs (6 to 7 atoms): 2,876 to 5,410 s each on 16 vCPUs (AMD EPYC, Intel Xeon).", "RPBE single point of a film, in VASP, 3 runs (6 to 7 atoms): 202 to 242 s each on 16 vCPUs (AMD EPYC, Intel Xeon).", "RPBE single point of a bulk crystal, in VASP (2 atoms): 94 s on 16 vCPUs (AMD EPYC).", "PBEsol relaxation of a film, in VASP, which ended unfinished (7 atoms): 740 s on 16 vCPUs (AMD EPYC).", "r²SCAN relaxation of a molecule, in VASP, 2 runs (2 atoms): 26 to 31 s each on 16 vCPUs (AMD EPYC).", "r²SCAN single point of a molecule, in VASP (2 atoms): 12 s on 16 vCPUs (AMD EPYC).", "PBEsol relaxation of a molecule, in VASP, 2 runs (2 atoms): 6 to 11 s each on 16 vCPUs (AMD EPYC, Intel Xeon).", "PBEsol single point of a molecule, in VASP (2 atoms): 7 s on 16 vCPUs (AMD EPYC).", "RPBE relaxation of a molecule, in VASP, 2 runs (2 atoms): 6 to 25 s each on 16 vCPUs (AMD EPYC).", "RPBE single point of a molecule, in VASP (2 atoms): 8 s on 16 vCPUs (AMD EPYC)."]}